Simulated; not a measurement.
{"formula": "LaTiN2", "space_group": "Pmmn", "property": "electric field gradients and quadrupole couplings", "method": {"name": "r²SCAN", "program": "dft", "known_error": "In our tests on 74 crystals, 83 quadrupole couplings of various elements lay typically 10% from the measured ones, and within 25% four times in five, though small ones can be far off."}, "notes": ["The gradients are for atoms at rest. Vzz is the tensor's principal value of largest size. A coupling is the size of eQVzz/h, for the isotope's tabulated quadrupole moment Q (Stone, IAEA, INDC(NDS)-0833, 2021). A site's number counts its element's sites in the structure's order."], "caution": "Some of these results are doubtful; see the notes after them.", "values": {"sites": {"La": {"Vzz_1e21_V_per_m2": -7.02, "asymmetry": 0.39, "isotope": "139La", "quadrupole_coupling_size_MHz": 35.0, "highest_NQR_line_MHz": 7.38}, "Ti": {"Vzz_1e21_V_per_m2": -3.65, "asymmetry": 0.58, "isotope": "49Ti", "quadrupole_coupling_size_MHz": 21.8, "highest_NQR_line_MHz": 4.51}, "N1": {"Vzz_1e21_V_per_m2": -1.32, "asymmetry": 0.15, "Vzz_axis": "along c (towards a neighbouring Ti)", "isotope": "14N", "quadrupole_coupling_size_MHz": 0.653, "highest_NQR_line_MHz": 0.514}, "N2": {"Vzz_1e21_V_per_m2": -1.83, "asymmetry": 0.77, "Vzz_axis": "along b (towards a neighbouring Ti)", "isotope": "14N", "quadrupole_coupling_size_MHz": 0.905, "highest_NQR_line_MHz": 0.853}}}, "structure": {"origin_choice": 2, "cell": {"a": 3.51, "b": 4.098, "c": 7.78}, "sites": [["La", "2a", 0.25, 0.25, 0.1593], ["Ti", "2a", 0.25, 0.25, 0.5815], ["N", "2a", 0.25, 0.25, 0.8352], ["N", "2b", 0.25, 0.75, 0.5575]], "relaxed_in": "r²SCAN", "starting_structure": "a calculated one, made by putting other elements into a structure from the Materials Project or the Crystallography Open Database and relaxing it with the learned potential PET-OMat"}, "ground_state": {"method": "r²SCAN", "program": "dft", "energy_above_hull_meV_per_atom": 22, "magnetic_order": "none"}, "notes_on_the_results": {"notes": ["By Löwdin's projections, N1's p orbital along the axis of Vzz holds 1.38 electrons, and the two across it 1.38 each on average; N2's p orbital along the axis of Vzz holds 1.45 electrons, and the two across it 1.40 each on average. These counts move charge from anions to cations, so they compare only between sites with like neighbours, and to about 0.03 electron. In our tests an imbalance of under 0.2 electron followed the gradient poorly.", "At La and Ti, a coarser mesh of k-points may change the gradient by up to a quarter, or by 0.04 × 10²¹ V/m² where it is small."]}, "run_times": {"this_property": ["r²SCAN single point with electric field gradients, 2 runs (8 atoms): 10 s (1,680 k-points) and 17 s (3,360 k-points) on 16 vCPUs (AMD EPYC).", "r²SCAN single point (8 atoms, 770 k-points): 17 s on 4 vCPUs (AMD EPYC).", "Together these used 8.3 vCPU-minutes."]}}